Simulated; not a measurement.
{"formula": "KAl3(SO4)2(OH)6", "space_group": "R-3m", "property": "band gap", "method": {"name": "HSE06, without phonons or spin–orbit coupling, but for the values that name the coupling", "program": "dft"}, "notes": ["Coordinates of k are in the reciprocal axes of the conventional cell."], "structure": {"cell": {"a": 6.993, "c": 17.244}, "sites": [["K", "3a", 0, 0, 0], ["Al", "9d", 0.5, 0, 0.5], ["H", "18h", 0.1372, 0.8628, 0.5537], ["S", "6c", 0, 0, 0.3035], ["O", "6c", 0, 0, 0.388], ["O", "18h", 0.1153, 0.8847, 0.726], ["O", "18h", 0.1261, 0.8739, 0.1403]], "relaxed_in": "r²SCAN", "starting_structure": "a measured one from the Crystallography Open Database"}, "values": {"band_gap_eV": 7.77, "gap_type": "indirect", "valence_top_at": "zone-boundary point k = (0.5, 0, 0.5)", "conduction_bottom_at": "Γ", "least_direct_gap_eV": 8.26, "least_direct_gap_at": "Γ", "band_gap_with_spin_orbit_eV": 7.77}, "ground_state": {"method": "r²SCAN", "program": "dft", "energy_above_hull_meV_per_atom": 0, "band_gap_eV": 6.52, "magnetic_order": "none"}, "notes_on_the_results": {"notes": ["Spin–orbit coupling doesn't change the gap in r²SCAN on this structure, and so is taken not to change HSE06's."], "on_the_method": {"known_error": "In our tests on 19 crystals other than halides to which it gave over 6 eV, HSE06 missed the measured gap, mostly an edge of absorption, by 0.65 eV on average, and was usually too narrow."}}, "run_times": {"this_property": ["HSE06 single point with band energies (26 atoms, 3×3×3 k-mesh, bands at 3 k-points): 20 s on 16 vCPUs (AMD EPYC).", "r²SCAN+SOC single point with band energies (26 atoms, 50 k-points, with a search for the band edges over many further k-points): 12 s on 16 vCPUs (AMD EPYC).", "Together these used 8.5 vCPU-minutes.", "Of these, the runs added for a study of the band edges with spin–orbit coupling (methods run: r²SCAN+SOC) used 3.2 vCPU-minutes.", "A calculation may also rest on runs that weren't added for it."]}}